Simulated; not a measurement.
{"formula": "Ba3InS4Cl", "space_group": "I4/mcm", "property": "the band gap in LAK, TASK, mTASK or HLE17, semilocal stand-ins for a hybrid", "method": {"name": "a meta-GGA made for gaps, starting from the crystal as relaxed in r²SCAN+rVV10", "program": "VASP 6.6.1", "settings": {"functional": "LAK"}, "run_in": "LAK", "in_general": "Each meta-GGA is self-consistent on the ground state's structure and magnetic order, without spin–orbit coupling. Against measured gaps, our mean signed errors for s–p semiconductors and for insulators over 4.5 eV were: TASK +0.1 and −0.5 eV, mTASK +0.4 and +0.5, LAK −0.2 and −2.4, HLE17 −0.3 and −1.7, and r²SCAN −0.6 and −2.5. All were low for oxides with empty d shells, and TASK averaged −0.7 in oxides and fluorides. VASP gives the levels, and our own scripts find the band edges. Any check in GPAW calls Libxc through a wrapper of our own for LAK and HLE17, and makes some of its PAW files afresh."}, "structure": {"cell": {"a": 8.335, "c": 14.435}, "sites": [["Ba", "4a", 0, 0, 0.25], ["Ba", "8h", 0.1533, 0.6533, 0], ["In", "4b", 0, 0.5, 0.25], ["S", "16l", 0.1597, 0.6597, 0.3574], ["Cl", "4c", 0, 0, 0]], "relaxed_in": "r²SCAN+rVV10", "starting_structure": "a measured one from the Crystallography Open Database"}, "values": {"band_gap_in_LAK_in_eV": 3.56, "excess_of_the_least_direct_gap_over_the_band_gap_in_LAK_in_eV": 0.11}, "notes_on_the_results": {"notes": ["Band gap in LAK, by VASP, on the structure that r²SCAN+rVV10 gave: 3.56 eV, indirect, from Γ to the zone-boundary point k = (0, 0, 1). The least direct gap is 3.67 eV, at the zone-boundary point k = (0, 0, 1). Here k is in the reciprocal axes of the conventional cell.", "Band gap in r²SCAN+rVV10 itself, by our DFT code in the ground state: 3.26 eV, indirect, from Γ to the zone-boundary point k = (0, 0, 1)."]}, "run_times": {"this_calculation": ["VASP, LAK ground state and band-edge search (18 atoms, 16 k-points): 9.2 min on 16 vCPUs (Intel Xeon)."]}}